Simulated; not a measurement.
{"formula": "Y2O3", "space_group": "Pnma", "property": "large polarons", "method": {"name": "r²SCAN, by Fröhlich's model and Feynman's solution of it, from the band masses, the Born charges and the vibrations at Γ", "program": "dft", "known_error": "In our tests on six simple semiconductors and halides, the electrons' coupling lay within 20% of the value that follows from measurements in five (listed by Devreese, arXiv:cond-mat/0004497) and was half of it in CuCl (whose measured phonon we took from memory), and holes, edges of d or f bands and compounds of Pb, Bi or Po weren't tested."}, "notes": ["Masses are in electron masses, at the polar phonons' energy from each band edge, and α is the Fröhlich coupling. The model leaves out short-range forces, which can trap a carrier whatever its α.", "Here k is in the reciprocal vectors of the cell that is given.", "The remaining notes are on the crystal's structure and ground state.", "The gap in r²SCAN is typically 20 to 30% too narrow, by our tests."], "caution": "The crystal's structure or ground state is in some doubt; see the notes after the results.", "values": {"electron_frohlich_coupling": 2.25, "electron_polaron_binding_meV": 153, "electron_polaron_mass_m_e": 1.1, "hole_frohlich_coupling": null, "hole_polaron_binding_meV": null, "hole_polaron_mass_m_e": null, "mean_longitudinal_polar_phonon_meV": 66}, "structure": {"cell": {"a": 5.975, "b": 3.315, "c": 12.926}, "sites": [["Y", "4c", 0.1822, 0.25, 0.198], ["Y", "4c", 0.2594, 0.25, 0.9492], ["O", "4c", 0.0255, 0.25, 0.3916], ["O", "4c", 0.1287, 0.25, 0.7806], ["O", "4c", 0.3614, 0.25, 0.5631]], "relaxed_in": "r²SCAN", "starting_structure": "a calculated one from the Materials Cloud three-dimensional crystals database, as copied in the data set Massive Atomic Diversity"}, "ground_state": {"method": "r²SCAN", "program": "dft", "energy_above_hull_meV_per_atom": 101, "magnetic_order": "none"}, "notes_on_the_results": {"notes": ["ε∞ is 4.39 and ε₀ is 24.6, and 1/ε∞ − 1/ε₀, as a mean over directions, is 0.186. The longitudinal polar modes that screen most lie between 65 and 78 meV.", "Electrons, at Γ: the conductivity mass is 0.69, and α uses ⟨√m⟩² = 0.68. Summed over the polar modes, α is 2.25, and with a mean phonon of 66 meV the length √(ħ/2mω) is 9.2 Å. The polaron is bound by 153 meV, and its mass is 1.1.", "Holes, at Γ: the conductivity mass is 1.4, and α uses ⟨√m⟩² = 2.5, over 2 bands. Summed over the polar modes, α is 4.31, and with a mean phonon of 66 meV the length √(ħ/2mω) is 4.8 Å. The polaron is bound by 302 meV, and its mass is 4.7. With the band's anisotropy, the coupling adds to the polaron's mass, to first order, as α = 4.79 would in a round band. The bands' mixing, which is left out, would make the polaron heavier. By direction and band, the masses run from about 0.52 to 8.9 or more, so one mass stands for them only roughly. So heavy a carrier, with so short a length, may really be a small polaron, which this model doesn't describe. The conductivity mass and the polaron's mass are unsure, since they depend on how the band is interpolated and averaged between the calculated directions. The band is no ellipsoid, and by a rough estimate its warping could change the polaron's mass by over a fifth. None of these numbers for the holes counts as a value, since in r²SCAN another valley at a point near k = (0.4, 0, 0.01), or a flat stretch of the band, lies within 0.05 eV of their edge, and the model leaves that out. By another interpolation of the bands, summed over the whole zone with any other valleys, the conductivity mass is about 2.6 instead.", "Each band within 0.12 eV of an edge is calculated out to 0.4 Å⁻¹ from it, and interpolated smoothly between the calculated directions. The conductivity mass is from the carriers' mean squared speed in those bands, by Boltzmann's weights. Their kT is set to two fifths of the phonons' energy, so that a parabolic band's current would be carried at that energy.", "For the coupling and the range of masses, a band is taken as a parabola in each direction, which understates α and the polaron's mass where it flattens further out. Where it doesn't reach the phonons' energy, the parabola is fitted where it comes nearest to that, and is rough. In the coupling, a split-off band counts by its Boltzmann factor at 300 K, or is left out if it's over 0.04 eV away and flat in some direction. A polaron's mass is the conductivity mass times the factor that Feynman's whole solution gives for the ellipsoid that best fits its band.", "The remaining notes are on the crystal's structure and ground state.", "The crystal lies 101 meV per atom above another structure of this formula, a measured one (COD 1513300) in space group Ia-3."]}, "run_times": {"this_property": ["r²SCAN DFPT Γ-point phonons, permittivity and Born charges with their ground state (20 atoms, 36 k-points, further k-points of its own for the field's response): 48 s on 16 vCPUs (AMD EPYC).", "r²SCAN single point with band energies (20 atoms, 36 k-points, bands at 56 k-points): 8 s on 16 vCPUs (AMD EPYC).", "r²SCAN single point with band energies, 4 runs (20 atoms, 36 k-points): from 17 s (bands at 34 k-points) to 82 s (bands at 17 k-points) on 4 vCPUs, summing to 2.3 min.", "Together these used 24 vCPU-minutes."]}}